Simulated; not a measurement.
{"fragment": "OSiO", "formula": "SiO2", "face": "Rh(211)", "about": "Part of a survey of atoms and small clusters of C, B, Si and P, some with N or O, which a precursor or co-reactant might leave in the thermal atomic layer deposition of Rh on itself. The slab was cut from the crystal at rev-vdW-DF2's lattice (a = 3.811 Å), and is 8.4 Å thick, with its lowest 50% of atoms held. It has (111) terraces three atoms wide, between (100) steps. In rev-vdW-DF2's tests of this slab with Cl, CO and an adatom, a finer k-mesh than the energies' moved an energy of adsorption by up to 0.02 eV (1.3%), a wider cell (where the site was the same) by 0.006 eV (0.4%), and more held layers by 0.03 eV (1.7%), where the percentages are of those energies' mean size. The clean slab has no moment in rev-vdW-DF2, but r²SCAN+rVV10 has a magnetic state that is 2 meV an atom lower, which isn't used.", "method": "Plane-wave PAW DFT. rev-vdW-DF2 made the structures and vibrations, from starts that learned potentials proposed, and r²SCAN+rVV10, optB88-vdW and RPBE are single points on those structures. optB88-vdW is close kin to rev-vdW-DF2, so their agreement shows little, and RPBE has no dispersion, so it binds large fragments too weakly. A star marks what is adsorbed. Each fragment is alone in its cell on a clean face, where a film that grows is crowded and rough. Energies are electronic, with no zero-point energy unless they say so. The slab is Rh72, with its lowest 36 atoms held, in a cell of 1.07 nm² by 22.5 Å, with a dipole correction. Its k-mesh is 2×2 shifted for structures and 3×3 for energies, which are extrapolated from a Gaussian smearing of 0.2 eV. Each energy had a search for lower electronic states. rev-vdW-DF2's also tested for a magnet, and the other methods have spin only where it found one. Free molecules and solids were relaxed in rev-vdW-DF2 too, in cells and meshes of their own, and each method has one cutoff for them and the slab. Atoms count as bonded within 1.22 times the sum of their covalent radii plus 0.1 Å, and hollows of different stacking aren't told apart. Wavenumbers are with the slab held still, so by the reduced mass the stretch of a bond to one of its atoms is too low, by up to about half where that atom is much the lighter.", "search": "The learned potential PET-MAD relaxed 112 starts, which were made by docking it at random sites. It then tried 64 changes to the lowest. Another learned potential relaxed 144 more starts. DFT relaxed 3 of the proposed structures.", "known_errors": ["Against 9 binding energies of H, O and small molecules on Ru, Rh and Ir, derived from measurements, the mean absolute error was 0.33 eV (29% of the mean size) in rev-vdW-DF2, 0.49 (43%) in r²SCAN+rVV10, 0.33 (29%) in optB88-vdW and 0.29 (25%) in RPBE. In rev-vdW-DF2, all of them were too strong. RPBE's error is mostly that of NH₃ and two alkanes, which it binds too weakly or not at all. In rev-vdW-DF2, 7 differences between them of over 0.2 eV (0.61 on average) were 25% off, and 100% had the right sign. So rev-vdW-DF2 missed our pass mark (0.2 eV and 25%, with differences under 50% off and 85% right in sign). Trends between faces are barely tested. No measured case had a halogen, a precursor or a large ligand, or was on Mo or a compound.", "No measured case had B, Si, P, a bare cluster or a C–C scission, and the error in an energy of formation grows with each atom.", "A random 75 early fragments were searched again, about three times as hard and from another seed. In rev-vdW-DF2 that found a state over 0.1 eV lower (3% of a mean formation energy) in 6 of them, by at most 0.8 eV. The larger ones among them had had about 50 to 65 starts on PET-MAD, where later ones have 112."], "first_starts_that_became_something_else_on_PET-MAD": {"SiO* + O*": 1}, "formation_energy_eV": {"reaction": "2 H2O(g) + SiH4(g) → OSiO* + 4 H2(g)", "rev-vdW-DF2": -2.8, "r²SCAN+rVV10": -3.13, "optB88-vdW": -2.81, "RPBE": -1.73, "range": "1.40 eV, 53% of their mean size (0.33 eV without RPBE)", "signs": "agree"}, "in_rev-vdW-DF2": {"bonded": "O to 1 Rh; Si to 5 Rh; O to 2 Rh", "bonds_to_the_slab_Å": {"O1–Rh(s)": [2.14], "Si2–Rh(s)": [2.38, 2.38, 2.56, 2.76, 2.76], "O3–Rh(s)": [2.13, 2.13]}, "own_bonds_Å": {"O1–Si2": 1.61, "Si2–O3": 1.66}, "bader_charge_e": -0.25, "bader_charges_e": {"O1": -1.29, "Si2": 2.29, "O3": -1.25}, "work_function_eV": {"clean": 5.15, "with_it": 5.56}, "d_band_centre_of_the_bonded_atoms_when_clean_eV": -1.76, "largest_move_of_a_slab_atom_Å": 0.12, "wavenumbers_cm-1": "137 179 213 242 282 299 440 752 958", "poses_and_their_eV_above_it_on_the_structures_mesh": [["O to 1 Rh; Si to 5 Rh; O to 2 Rh", 0.0], ["O to 2 Rh; Si to 4 Rh; O to 1 Rh", 0.45], ["O to 1 Rh; Si to 4 Rh; O to 2 Rh", 0.5]], "structure_Å": "O1 0.00 0.00 1.34; Si2 -0.90 -1.10 0.60; O3 -1.82 -2.22 1.42; Rh(s) 0.51 0.64 -0.64; Rh(s) -1.99 -0.26 -1.34; Rh(s) 0.13 -2.00 -1.34; Rh(s) -1.29 -3.78 0.07; Rh(s) -3.46 -2.01 0.07"}, "run_times": ["a search for a fragment's poses with the learned potential PET-MAD (75 atoms): 381 s on 16 vCPUs (Intel Xeon).", "relaxations with a learned potential, and not DFT (75 atoms): 12 s on one shared H100.", "rev-vdW-DF2 relaxation of a slab, 4 runs (72 to 75 atoms): 34 to 407 s each on 16 vCPUs (AMD EPYC, Intel Xeon).", "rev-vdW-DF2 single point on a slab, with a search for lower electronic states, 3 runs (72 to 75 atoms): 15 to 369 s each on 16 vCPUs (AMD EPYC).", "r²SCAN+rVV10 single point on a slab, with a search for lower electronic states, 2 runs (72 to 75 atoms): 139 to 213 s each on 16 vCPUs (AMD EPYC, Intel Xeon).", "optB88-vdW single point on a slab, with a search for lower electronic states, 2 runs (72 to 75 atoms): 33 to 73 s each on 16 vCPUs (AMD EPYC).", "RPBE single point on a slab, with a search for lower electronic states, 2 runs (72 to 75 atoms): 38 to 72 s each on 16 vCPUs (AMD EPYC, Intel Xeon).", "rev-vdW-DF2 force constants of an adsorbate by finite differences in the DFT code (75 atoms): 972 s on 16 vCPUs (Intel Xeon)."]}